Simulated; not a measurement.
{"formula": "LaScZrIr2", "space_group": "I-4m2", "property": "orbital make-up of the electronic states", "method": {"name": "r²SCAN, with Löwdin's projections of the states", "program": "our DFT code", "known_error": "In our tests on 61 crystals, our DFT code and VASP agreed within 0.05 eV on a centre and 1 point on a share nine times in ten, but another choice of orbitals often changes a share by 10 to 60% of itself, and typically moves a centre by 0.1 eV, or by 0.3 for an early metal's d and 0.7 for a metal's p."}, "notes": ["Our DFT code projects the states on free atoms' orbitals, made orthogonal by Löwdin's method, and our own script averages over energy, so counts and shares are approximate.", "A shell's centre is the mean energy of the middle 80% of its filled states, over all its element's atoms, and its marks are the means around their 10% and 90% points. Its count includes its share of the bonds, so a formally empty shell has one too.", "Energies are from the Fermi level, and states are counted down to −12 eV, or −17 for La 5d, Sc 3d and Zr 4d. A shell may have gaps between its marks, so its centre is a mean and needn't be a level. Weight in a distant band can pull a mark far out, and the centre too.", "Densities of states are of both spins, and are converged to about 5%, except beside narrow peaks and in dips. Those at the Fermi level are averaged over about 0.1 eV, so beside a steep edge they take in its tail.", "The rest of the states lies in shells that aren't named, such as most elements' outer s, or in no orbital, as between the atoms. Most metals' empty p shells aren't projected on, so their neighbours' counts and shares take in part of that weight.", "The d shells of La and Sc are wide enough to take in part of the neighbours' states, so their weight in the filled states and at the Fermi level can be too high.", "The f shell of La is empty in the free atom, so its count is mixed in from other states, and its weight in the filled states and at the Fermi level depends much on the projection.", "These states are calculated without spin–orbit coupling, which would split Ir 5d."], "structure": {"cell": {"a": 4.419, "c": 11.492}, "sites": [["La", "2a", 0, 0, 0], ["Sc", "2c", 0, 0.5, 0.25], ["Zr", "2d", 0, 0.5, 0.75], ["Ir", "4e", 0, 0, 0.3858]], "relaxed_in": "r²SCAN", "starting_structure": "a calculated one from the Alexandria database"}, "values": {"filled_shells": {"La 5d": {"electrons_per_atom": 2.1, "centre_eV": -2.45, "lower_mark_eV": -4.5, "upper_mark_eV": -0.2}, "La 4f": {"electrons_per_atom": 0.2, "centre_eV": -2.11, "lower_mark_eV": -3.7, "upper_mark_eV": -0.3}, "Sc 3d": {"electrons_per_atom": 1.8, "centre_eV": -2.21, "lower_mark_eV": -3.9, "upper_mark_eV": -0.4}, "Zr 4d": {"electrons_per_atom": 3.0, "centre_eV": -2.43, "lower_mark_eV": -4.0, "upper_mark_eV": -0.4}, "Ir 5d": {"electrons_per_atom": 8.0, "centre_eV": -2.96, "lower_mark_eV": -3.9, "upper_mark_eV": -1.8}}, "states_at_the_fermi_level_per_eV_per_atom": 0.8, "mean_states_per_eV_per_atom_in_ranges_from_the_fermi_level": {"−1.5 to 0 eV": 0.54, "−0.3 to 0 eV": 0.68, "0 to 0.3 eV": 1.12, "0 to 1.5 eV": 0.95}, "shares_at_the_fermi_level_percent": {"La 5d": 32, "Zr 4d": 27, "Sc 3d": 17, "Ir 5d": 10, "La 4f": 3, "the rest": 12}, "states_at_the_fermi_level_per_eV_per_atom_of_its_element": {"La 5d": 1.28, "La 4f": 0.1, "Sc 3d": 0.67, "Zr 4d": 1.06, "Ir 5d": 0.21}}, "ground_state": {"method": "r²SCAN", "program": "our DFT code", "energy_above_hull_meV_per_atom": 49, "magnetic_order": "none"}, "notes_on_the_results": {"notes": ["Within 1.5 eV of the Fermi level the density of states, per eV and atom and averaged over about 0.1 eV, is highest (1.33) at +1.25 eV. Within 1.5 eV of the Fermi level it is lowest (0.44) at −0.55 eV."]}, "run_times": {"this_property": ["Our DFT code, r²SCAN single point with density of states (5 atoms, 9×9×9 k-mesh, 16×16×16 k-mesh for the density of states): 75 s on 4 vCPUs (AMD EPYC)."]}}